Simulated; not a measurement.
{"pair": "C–Lu", "atomic_numbers": [6, 71], "series": ["Short-range repulsion between C and another atom", "Short-range repulsion between Lu and another atom"], "about": "The energy of two neutral atoms as they're pushed together, over that of the separate atoms in the same method. It sets how an ion scatters and slows in plasma etching, sputtering and implantation. Each value is that of the lowest electronic state found with the nuclei at rest. A real collision can be too fast to stay in that state, and can eject electrons, and in a solid the neighbours change the last few eV.", "method": "All-electron calculations in PySCF, spin-unrestricted, with scalar relativity (spin-free X2C), Gaussian nuclei, density fitting and no spin–orbit coupling. The basis is Dyall's uncontracted all-electron triple-zeta one, to which we added even-tempered diffuse functions, and d and f functions in its gaps. It has no counterpoise correction. Of the functionals, r²SCAN is the main one, and only ωB97M-V has a term for dispersion.", "search": "At each distance r²SCAN searched the spins and the numbers of filled σ, π, δ and φ orbitals, in the like double-zeta basis, with real orbitals and the symmetry C2v. It moved one electron at a time, tried the neighbouring distances' configurations and orbitals, and tried opposite spins on the two atoms. The other methods ranked up to twelve of its configurations within 2 eV of its lowest, in that basis. Its own lowest few and each of theirs were then run in the triple-zeta basis, where each method gives its lowest. They all start from r²SCAN's orbitals, so they can miss a state that it puts higher or lacks, as where Hartree–Fock would part the two spins further, or slide into another of the same symmetry. No solution's stability was tested, so one may be a saddle point, and too high. For each free atom, up to eight within 2 eV were run in every method. A d-block atom was also run from every high-spin filling of its s and d orbitals, and of their hybrids. Under about 100 eV, Hartree–Fock then made a like search of its own for the pair, and gives the lower of its two results. MP2 and CCSD(T) weren't run on that search's states.", "correlated_methods": "CCSD(T) is unrestricted MP2 in the triple-zeta basis, plus the difference between CCSD(T) and MP2 in the double-zeta one, without its highest empty orbitals. For the pair it's the lowest over the configurations that are lowest in r²SCAN, ωB97M-V or MP2. A run with an amplitude over 0.6 has broken down, and isn't counted, for the pair or for an atom. CCSD(T) also needs the same Hartree–Fock determinant in both bases. So under 100 eV it isn't given where a jump in the difference between their MP2 correlation energies suggests otherwise, as at about 0.2% of points. MP2 and CCSD(T) correlate the outer 29 of the 77 electrons, and are given only at distances where a gap still lies between those and the rest. In MP2 tests of four heavy pairs that freeze shallow shells, that raised the repulsion by up to 4% at 20 to 110 eV, and by up to 16% at a few eV.", "formulas": "ZBL, Kr–C and Molière aren't calculations of this pair. They're the general screened Coulomb formulas that simulators of sputtering and implantation use, with the last two on Firsov's screening length, as in SDTrimSP's manual (Mutzke et al., report IPP 2019-02).", "numerical_checks": "A sample of 89 pairs was searched again, about twice as widely. Atoms with open d shells are the hardest to search, and there is one such atom in 39 of those pairs, and two in 14. Of the sample's 1845 distances, the second search was over 0.05 eV lower at 5 (at worst by 0.08 eV, for Mg–La at 2.2 Å, or 4% of its energy of 2.11 eV), and the first at 4 (at worst by 0.12 eV, for Br–Zr at 2 Å, or 7.1% of its energy of -1.67 eV). At 24 test geometries of 12 pairs, a much finer grid, exact integrals on the same density, and dropping fewer nearly dependent functions each moved r²SCAN's repulsion by at most 0.004 eV, and at most 0.7%.", "lab_check": "This sort of pair hasn't been checked against measurements, which we have only for pairs of noble gases. Pairs of noble gases missed our check against 26 curves of 14 pairs, which were fitted to the scattering of fast beams between 1954 and 1974, and mostly come from one review (Leonas, Sov. Phys. Usp. 15, 266 (1973)). At the middles of those curves, from 0.4 to 78 eV, r²SCAN's closest approach is off by a mean 5.4% (the mark was 5%, the signed mean is +3.7% and the worst 13%), CCSD(T)'s by 5.4% and the ZBL formula's by 9.7%. In its changes between pairs, of a mean 0.61 Å, r²SCAN is off by 21% (the mark was a third), with the right sign in 219 of the 222 over 0.1 Å.", "doubts": ["Some of these results are doubtful; see the notes after them."], "free_atoms_in_r²SCAN": {"C": {"spin": 2, "highest_filled_level_eV": -6.57}, "Lu": {"spin": 1, "highest_filled_level_eV": -2.62}}, "energies_eV": [{"distance_Å": 0.2, "r²SCAN": 6871.4, "LDA": 6866.8, "PBE0": 6869.8, "ωB97M-V": 6871.5, "Hartree–Fock": 6865.2, "MP2": 6869.4, "CCSD(T)": 6868.2, "ZBL": 7728.4, "Kr–C": 7282.4, "Molière": 7089.7}, {"distance_Å": 0.25, "r²SCAN": 4164.4, "LDA": 4160.3, "PBE0": 4163.6, "ωB97M-V": 4165.4, "Hartree–Fock": 4159.6, "MP2": 4163.2, "CCSD(T)": 4162.2, "ZBL": 4779.2, "Kr–C": 4509.1, "Molière": 4496.2}, {"distance_Å": 0.3, "r²SCAN": 2706.3, "LDA": 2702.0, "PBE0": 2706.1, "ωB97M-V": 2707.9, "Hartree–Fock": 2704.6, "ZBL": 3127.1, "Kr–C": 2955.1, "Molière": 3046.0}, {"distance_Å": 0.35, "r²SCAN": 1826.6, "LDA": 1822.4, "PBE0": 1826.7, "ωB97M-V": 1828.5, "Hartree–Fock": 1827.2, "MP2": 1827.3, "CCSD(T)": 1827.3, "ZBL": 2133.6, "Kr–C": 2016.4, "Molière": 2159.9}, {"distance_Å": 0.4, "r²SCAN": 1261.9, "LDA": 1258.1, "PBE0": 1262.2, "ωB97M-V": 1263.7, "Hartree–Fock": 1263.7, "MP2": 1261.8, "CCSD(T)": 1262.5, "ZBL": 1504.2, "Kr–C": 1418.8, "Molière": 1581.8}, {"distance_Å": 0.45, "r²SCAN": 892.6, "LDA": 889.1, "PBE0": 893.1, "ωB97M-V": 894.3, "Hartree–Fock": 895.2, "MP2": 891.8, "CCSD(T)": 893.1, "ZBL": 1088.9, "Kr–C": 1023.1, "Molière": 1185.8}, {"distance_Å": 0.5, "r²SCAN": 646.8, "LDA": 643.6, "PBE0": 647.5, "ωB97M-V": 648.5, "Hartree–Fock": 650.1, "MP2": 645.8, "CCSD(T)": 647.6, "ZBL": 805.5, "Kr–C": 753.0, "Molière": 904.4}, {"distance_Å": 0.6, "r²SCAN": 359.6, "LDA": 356.7, "PBE0": 360.3, "ωB97M-V": 361.2, "Hartree–Fock": 363.1, "MP2": 358.9, "CCSD(T)": 360.8, "ZBL": 464.0, "Kr–C": 428.5, "Molière": 545.8}, {"distance_Å": 0.7, "r²SCAN": 206.2, "LDA": 203.5, "PBE0": 206.7, "ωB97M-V": 207.3, "Hartree–Fock": 209.7, "MP2": 205.7, "CCSD(T)": 207.2, "ZBL": 281.5, "Kr–C": 256.7, "Molière": 340.5}, {"distance_Å": 0.8, "r²SCAN": 118.2, "LDA": 115.8, "PBE0": 118.6, "ωB97M-V": 119.1, "Hartree–Fock": 121.6, "MP2": 117.7, "CCSD(T)": 119.2, "ZBL": 177.5, "Kr–C": 159.9, "Molière": 217.3}, {"distance_Å": 0.9, "r²SCAN": 67.57, "LDA": 65.54, "PBE0": 67.87, "ωB97M-V": 68.3, "Hartree–Fock": 70.76, "MP2": 67.1, "CCSD(T)": 68.46, "ZBL": 115.3, "Kr–C": 102.6, "Molière": 141.0}, {"distance_Å": 1.0, "r²SCAN": 38.59, "LDA": 36.82, "PBE0": 38.85, "ωB97M-V": 39.21, "Hartree–Fock": 41.64, "MP2": 38.22, "CCSD(T)": 39.48, "ZBL": 76.75, "Kr–C": 67.32, "Molière": 92.64}, {"distance_Å": 1.1, "r²SCAN": 21.89, "LDA": 20.28, "PBE0": 22.16, "ωB97M-V": 22.5, "Hartree–Fock": 24.97, "MP2": 21.66, "CCSD(T)": 22.83, "ZBL": 52.13, "Kr–C": 44.96, "Molière": 61.5}, {"distance_Å": 1.2, "r²SCAN": 12.03, "LDA": 10.54, "PBE0": 12.4, "ωB97M-V": 12.66, "Hartree–Fock": 15.29, "MP2": 11.96, "ZBL": 36.04, "Kr–C": 30.43, "Molière": 41.17}, {"distance_Å": 1.3, "r²SCAN": 5.929, "LDA": 4.698, "PBE0": 6.346, "ωB97M-V": 6.61, "Hartree–Fock": 9.462, "MP2": 6.056, "CCSD(T)": 7.149, "ZBL": 25.31, "Kr–C": 20.82, "Molière": 27.75}, {"distance_Å": 1.4, "r²SCAN": 2.13, "LDA": 1.154, "PBE0": 2.578, "ωB97M-V": 2.905, "Hartree–Fock": 5.738, "MP2": 2.369, "CCSD(T)": 3.293, "ZBL": 18.04, "Kr–C": 14.36, "Molière": 18.82}, {"distance_Å": 1.5, "r²SCAN": -0.272, "LDA": -1.201, "PBE0": 0.16, "ωB97M-V": 0.544, "Hartree–Fock": 3.241, "MP2": 0.089, "CCSD(T)": 0.783, "ZBL": 13.03, "Kr–C": 9.978, "Molière": 12.83}, {"distance_Å": 1.6, "r²SCAN": -1.748, "LDA": -2.667, "PBE0": -1.356, "ωB97M-V": -0.951, "Hartree–Fock": 1.394, "MP2": -1.283, "CCSD(T)": -0.828, "ZBL": 9.53, "Kr–C": 6.971, "Molière": 8.781}], "closest_approach": {"about": "The turning point of a head-on collision with that energy in the centre-of-mass frame, by interpolating each method's energies.", "values": [{"energy_eV": 1, "distance_Å": {"r²SCAN": 1.441, "LDA": 1.405, "PBE0": 1.46, "ωB97M-V": 1.477, "MP2": 1.454, "CCSD(T)": 1.49, "ZBL": 2.437, "Kr–C": 2.162, "Molière": 2.191}, "formulas'_errors_in_%_of_r²SCAN's_distance": {"ZBL": 69.1, "Kr–C": 50.0, "Molière": 52.0}, "of_the_methods_but_Hartree–Fock": {"spread_in_%_of_r²SCAN's_distance": 5.8, "against_ZBL": "all stop the atoms closer together"}}, {"energy_eV": 3, "distance_Å": {"r²SCAN": 1.373, "LDA": 1.342, "PBE0": 1.386, "ωB97M-V": 1.397, "Hartree–Fock": 1.511, "MP2": 1.379, "CCSD(T)": 1.41, "ZBL": 2.004, "Kr–C": 1.84, "Molière": 1.889}, "formulas'_errors_in_%_of_r²SCAN's_distance": {"ZBL": 46.0, "Kr–C": 34.1, "Molière": 37.6}, "of_the_methods_but_Hartree–Fock": {"spread_in_%_of_r²SCAN's_distance": 4.9, "against_ZBL": "all stop the atoms closer together"}}, {"energy_eV": 10, "distance_Å": {"r²SCAN": 1.228, "LDA": 1.207, "PBE0": 1.234, "ωB97M-V": 1.238, "Hartree–Fock": 1.289, "MP2": 1.228, "CCSD(T)": 1.246, "ZBL": 1.584, "Kr–C": 1.499, "Molière": 1.566}, "formulas'_errors_in_%_of_r²SCAN's_distance": {"ZBL": 29.0, "Kr–C": 22.1, "Molière": 27.5}, "of_the_methods_but_Hartree–Fock": {"spread_in_%_of_r²SCAN's_distance": 3.2, "against_ZBL": "all stop the atoms closer together"}}, {"energy_eV": 30, "distance_Å": {"r²SCAN": 1.045, "LDA": 1.035, "PBE0": 1.046, "ωB97M-V": 1.048, "Hartree–Fock": 1.064, "MP2": 1.043, "CCSD(T)": 1.05, "ZBL": 1.251, "Kr–C": 1.204, "Molière": 1.28}, "formulas'_errors_in_%_of_r²SCAN's_distance": {"ZBL": 19.8, "Kr–C": 15.2, "Molière": 22.5}, "of_the_methods_but_Hartree–Fock": {"spread_in_%_of_r²SCAN's_distance": 1.5, "against_ZBL": "all stop the atoms closer together"}}, {"energy_eV": 100, "distance_Å": {"r²SCAN": 0.83, "LDA": 0.826, "PBE0": 0.831, "ωB97M-V": 0.831, "Hartree–Fock": 0.836, "MP2": 0.829, "CCSD(T)": 0.832, "ZBL": 0.934, "Kr–C": 0.906, "Molière": 0.982}, "formulas'_errors_in_%_of_r²SCAN's_distance": {"ZBL": 12.6, "Kr–C": 9.2, "Molière": 18.3}, "of_the_methods_but_Hartree–Fock": {"spread_in_%_of_r²SCAN's_distance": 0.7, "against_ZBL": "all stop the atoms closer together"}}, {"energy_eV": 300, "distance_Å": {"r²SCAN": 0.632, "LDA": 0.631, "PBE0": 0.633, "ωB97M-V": 0.633, "Hartree–Fock": 0.634, "MP2": 0.632, "CCSD(T)": 0.633, "ZBL": 0.687, "Kr–C": 0.669, "Molière": 0.728}, "formulas'_errors_in_%_of_r²SCAN's_distance": {"ZBL": 8.6, "Kr–C": 5.8, "Molière": 15.1}, "of_the_methods_but_Hartree–Fock": {"spread_in_%_of_r²SCAN's_distance": 0.4, "against_ZBL": "all stop the atoms closer together"}}, {"energy_eV": 1000, "distance_Å": {"r²SCAN": 0.4332, "LDA": 0.4327, "PBE0": 0.4333, "ωB97M-V": 0.4334, "Hartree–Fock": 0.4335, "MP2": 0.4331, "CCSD(T)": 0.4333, "ZBL": 0.4638, "Kr–C": 0.4536, "Molière": 0.4811}, "formulas'_errors_in_%_of_r²SCAN's_distance": {"ZBL": 7.1, "Kr–C": 4.7, "Molière": 11.1}, "of_the_methods_but_Hartree–Fock": {"spread_in_%_of_r²SCAN's_distance": 0.2, "against_ZBL": "all stop the atoms closer together"}}, {"energy_eV": 3000, "distance_Å": {"r²SCAN": 0.2875, "LDA": 0.2874, "PBE0": 0.2875, "ωB97M-V": 0.2876, "Hartree–Fock": 0.2874, "MP2": 0.2871, "CCSD(T)": 0.2871, "ZBL": 0.3052, "Kr–C": 0.2981, "Molière": 0.3021}, "formulas'_errors_in_%_of_r²SCAN's_distance": {"ZBL": 6.1, "Kr–C": 3.7, "Molière": 5.1}, "of_the_methods_but_Hartree–Fock": {"spread_in_%_of_r²SCAN's_distance": 0.2, "against_ZBL": "all stop the atoms closer together"}}]}, "momentum_transfer_cross_section": {"about": "The classical scattering integral of 1 − cos θ over the impact area, at that energy in the centre-of-mass frame, by our own quadrature. A calculated curve counts only where it's positive, so the pair's attraction is left out. The nuclear stopping is the energy that the moving atom loses to one at rest, integrated over the impact area, and so is that area times half its loss in a head-on collision. It's for the elements' mean masses, and leaves out electronic stopping.", "values": [{"energy_eV": 100, "area_Å²": {"r²SCAN": 2.53, "LDA": 2.5, "PBE0": 2.53, "ωB97M-V": 2.53, "MP2": 2.52, "CCSD(T)": 2.53, "ZBL": 3.3, "Kr–C": 3.09, "Molière": 3.59}, "formulas'_errors_in_%_of_r²SCAN's_area": {"ZBL": 30.5, "Kr–C": 22.4, "Molière": 42.1}, "nuclear_stopping": {"C on Lu": {"energy_in_the_laboratory_eV": 107, "eV_Å²": {"r²SCAN": 32.4, "ZBL": 42.3}}, "Lu on C": {"energy_in_the_laboratory_eV": 1557, "eV_Å²": {"r²SCAN": 473.0, "ZBL": 617.0}}}}, {"energy_eV": 300, "area_Å²": {"r²SCAN": 1.54, "LDA": 1.53, "PBE0": 1.54, "ωB97M-V": 1.54, "MP2": 1.54, "CCSD(T)": 1.54, "ZBL": 1.85, "Kr–C": 1.75, "Molière": 2.07}, "formulas'_errors_in_%_of_r²SCAN's_area": {"ZBL": 19.9, "Kr–C": 13.4, "Molière": 34.5}, "nuclear_stopping": {"C on Lu": {"energy_in_the_laboratory_eV": 321, "eV_Å²": {"r²SCAN": 59.3, "ZBL": 71.1}}, "Lu on C": {"energy_in_the_laboratory_eV": 4670, "eV_Å²": {"r²SCAN": 864.0, "ZBL": 1040.0}}}}, {"energy_eV": 1000, "area_Å²": {"r²SCAN": 0.766, "LDA": 0.764, "PBE0": 0.767, "ωB97M-V": 0.767, "MP2": 0.765, "CCSD(T)": 0.767, "ZBL": 0.883, "Kr–C": 0.843, "Molière": 0.978}, "formulas'_errors_in_%_of_r²SCAN's_area": {"ZBL": 15.3, "Kr–C": 10.0, "Molière": 27.6}, "nuclear_stopping": {"C on Lu": {"energy_in_the_laboratory_eV": 1069, "eV_Å²": {"r²SCAN": 98.4, "ZBL": 113.0}}, "Lu on C": {"energy_in_the_laboratory_eV": 15567, "eV_Å²": {"r²SCAN": 1430.0, "ZBL": 1650.0}}}}, {"energy_eV": 3000, "area_Å²": {"r²SCAN": 0.359, "LDA": 0.358, "PBE0": 0.359, "ωB97M-V": 0.359, "MP2": 0.359, "ZBL": 0.405, "Kr–C": 0.388, "Molière": 0.418}, "formulas'_errors_in_%_of_r²SCAN's_area": {"ZBL": 12.8, "Kr–C": 8.0, "Molière": 16.4}, "nuclear_stopping": {"C on Lu": {"energy_in_the_laboratory_eV": 3206, "eV_Å²": {"r²SCAN": 138.0, "ZBL": 156.0}}, "Lu on C": {"energy_in_the_laboratory_eV": 46702, "eV_Å²": {"r²SCAN": 2020.0, "ZBL": 2270.0}}}}]}, "electronic_states": {"about": "In r²SCAN. The screening is the energy as a share of the bare nuclei's repulsion. The spin is the excess of electrons with one spin over those with the other, or 2S. Where S² is well over S(S + 1), the determinant mixes several spin states, and its spin needn't be the true ground state's. Other methods' spins are given where their lowest configuration's differs. A dipole is positive if the second atom's end is. The next configuration's energy is over the lowest's, and is given only where one that was run lies within 1 eV. It has to differ in its numbers of σ, π, δ or φ electrons, or of doubly filled orbitals.", "values": [{"distance_Å": 0.2, "screening": 0.224, "electrons": "27 σ, 32 π, 14 δ, 4 φ", "spin": 3, "S²": 3.75, "highest_filled_level_eV": -4.83, "dipole_D": -0.1, "next_configuration_eV": 0.91, "starts_tried": 17}, {"distance_Å": 0.25, "screening": 0.17, "electrons": "27 σ, 32 π, 14 δ, 4 φ", "spin": 1, "S²": 1.76, "highest_filled_level_eV": -4.41, "dipole_D": -0.05, "spin_in_other_methods": {"LDA": 3, "PBE0": 3, "ωB97M-V": 3, "Hartree–Fock": 3, "MP2": 3, "CCSD(T)": 3}, "next_configuration_eV": 0.4, "starts_tried": 18}, {"distance_Å": 0.3, "screening": 0.132, "electrons": "28 σ, 32 π, 13 δ, 4 φ", "spin": 1, "S²": 0.75, "highest_filled_level_eV": -5.39, "dipole_D": 0.59, "next_configuration_eV": 0.42, "starts_tried": 14}, {"distance_Å": 0.35, "screening": 0.104, "electrons": "28 σ, 32 π, 13 δ, 4 φ", "spin": 1, "S²": 0.75, "highest_filled_level_eV": -4.9, "dipole_D": 0.6, "starts_tried": 16}, {"distance_Å": 0.4, "screening": 0.0823, "electrons": "28 σ, 32 π, 13 δ, 4 φ", "spin": 1, "S²": 0.75, "highest_filled_level_eV": -3.98, "dipole_D": 0.41, "starts_tried": 12}, {"distance_Å": 0.45, "screening": 0.0655, "electrons": "28 σ, 32 π, 13 δ, 4 φ", "spin": 1, "S²": 0.75, "highest_filled_level_eV": -3.22, "dipole_D": 0.22, "starts_tried": 8}, {"distance_Å": 0.5, "screening": 0.0527, "electrons": "28 σ, 32 π, 13 δ, 4 φ", "spin": 1, "S²": 0.75, "highest_filled_level_eV": -2.66, "dipole_D": 0.22, "starts_tried": 8}, {"distance_Å": 0.6, "screening": 0.0352, "electrons": "28 σ, 32 π, 13 δ, 4 φ", "spin": 1, "S²": 0.75, "highest_filled_level_eV": -1.97, "dipole_D": 0.79, "next_configuration_eV": 0.2, "starts_tried": 9}, {"distance_Å": 0.7, "screening": 0.0235, "electrons": "29 σ, 32 π, 12 δ, 4 φ", "spin": 1, "S²": 0.76, "highest_filled_level_eV": -3.01, "dipole_D": -1.08, "next_configuration_eV": 0.4, "starts_tried": 8}, {"distance_Å": 0.8, "screening": 0.0154, "electrons": "29 σ, 32 π, 12 δ, 4 φ", "spin": 1, "S²": 0.76, "highest_filled_level_eV": -3.15, "dipole_D": -0.48, "next_configuration_eV": 0.83, "starts_tried": 8}, {"distance_Å": 0.9, "screening": 0.00991, "electrons": "29 σ, 32 π, 12 δ, 4 φ", "spin": 1, "S²": 0.76, "highest_filled_level_eV": -3.31, "dipole_D": 0.23, "starts_tried": 8}, {"distance_Å": 1.0, "screening": 0.00629, "electrons": "29 σ, 32 π, 12 δ, 4 φ", "spin": 1, "S²": 0.75, "highest_filled_level_eV": -3.49, "dipole_D": 1.08, "starts_tried": 8}, {"distance_Å": 1.1, "screening": 0.00393, "electrons": "29 σ, 32 π, 12 δ, 4 φ", "spin": 1, "S²": 0.75, "highest_filled_level_eV": -3.59, "dipole_D": 2.39, "starts_tried": 10}, {"distance_Å": 1.2, "screening": 0.00235, "electrons": "29 σ, 32 π, 12 δ, 4 φ", "spin": 1, "S²": 0.75, "highest_filled_level_eV": -3.04, "dipole_D": 1.93, "starts_tried": 11}, {"distance_Å": 1.3, "screening": 0.00126, "electrons": "29 σ, 32 π, 12 δ, 4 φ", "spin": 1, "S²": 0.75, "highest_filled_level_eV": -3.29, "dipole_D": 2.93, "starts_tried": 12}, {"distance_Å": 1.4, "screening": 0.000486, "electrons": "29 σ, 32 π, 12 δ, 4 φ", "spin": 1, "S²": 0.76, "highest_filled_level_eV": -3.57, "dipole_D": 3.46, "starts_tried": 11}, {"distance_Å": 1.5, "screening": -6.65e-05, "electrons": "29 σ, 32 π, 12 δ, 4 φ", "spin": 1, "S²": 0.76, "highest_filled_level_eV": -3.85, "dipole_D": 4.01, "starts_tried": 13}, {"distance_Å": 1.6, "screening": -0.000456, "electrons": "29 σ, 32 π, 12 δ, 4 φ", "spin": 1, "S²": 0.76, "highest_filled_level_eV": -4.13, "dipole_D": 4.64, "spin_in_other_methods": {"Hartree–Fock": 3}, "next_configuration_eV": 0.57, "starts_tried": 15}]}, "convergence_with_the_basis": [{"distance_Å": 0.3, "r²SCAN_eV": {"double_zeta": 2726.2, "triple_zeta": 2706.3, "quadruple_zeta": 2703.9}, "triple_over_quadruple_in_%": 0.1}, {"distance_Å": 0.6, "r²SCAN_eV": {"double_zeta": 364.7, "triple_zeta": 359.6, "quadruple_zeta": 359.0}, "triple_over_quadruple_in_%": 0.2}, {"distance_Å": 1.0, "r²SCAN_eV": {"double_zeta": 39.36, "triple_zeta": 38.59, "quadruple_zeta": 38.35}, "triple_over_quadruple_in_%": 0.6}, {"distance_Å": 1.4, "r²SCAN_eV": {"double_zeta": 2.258, "triple_zeta": 2.13, "quadruple_zeta": 2.093}, "triple_over_quadruple_in_%": 1.8}], "against_VASP": {"about": "How close VASP's PAW files can come. These are other runs than those above: r²SCAN without spin and with Fermi smearing of 0.3 eV, for the pair and its atoms, so that both codes treat spin and occupations alike. The values are free energies. VASP had its PBE-made files, a cubic box of 11 Å and the stated cutoff. Its error is against PySCF with all electrons, and includes those of its frozen cores, its overlapping spheres, its cutoff and its box, and that of PySCF's basis. The box's reached 3.5% in tests with Cs, at 3 eV. VASP's error is given as a percentage only where the all-electron repulsion is over 3 eV. A null is a run that didn't converge or finish, as VASP's may not where its spheres overlap far.", "values": [{"distance_Å": 0.8, "all_electrons_eV": 117.3, "VASP_eV": {"C and Lu_3 at 400 eV": 100.7, "C and Lu at 400 eV": 143.9, "C_h_GW and Lu at 900 eV": 116.9}, "error_in_%": {"C and Lu_3 at 400 eV": -14.2, "C and Lu at 400 eV": 22.7, "C_h_GW and Lu at 900 eV": -0.3}}, {"distance_Å": 0.9, "all_electrons_eV": 66.7, "VASP_eV": {"C and Lu_3 at 400 eV": 62.96, "C and Lu at 400 eV": 82.43, "C_h_GW and Lu at 900 eV": 69.67}, "error_in_%": {"C and Lu_3 at 400 eV": -5.6, "C and Lu at 400 eV": 23.6, "C_h_GW and Lu at 900 eV": 4.4}}, {"distance_Å": 1.0, "all_electrons_eV": 37.72, "VASP_eV": {"C and Lu_3 at 400 eV": 38.64, "C and Lu at 400 eV": 46.49, "C_h_GW and Lu at 900 eV": 41.87}, "error_in_%": {"C and Lu_3 at 400 eV": 2.5, "C and Lu at 400 eV": 23.3, "C_h_GW and Lu at 900 eV": 11.0}}, {"distance_Å": 1.1, "all_electrons_eV": 20.97, "VASP_eV": {"C and Lu_3 at 400 eV": 23.17, "C and Lu at 400 eV": 25.51, "C_h_GW and Lu at 900 eV": 24.06}, "error_in_%": {"C and Lu_3 at 400 eV": 10.5, "C and Lu at 400 eV": 21.7, "C_h_GW and Lu at 900 eV": 14.7}}, {"distance_Å": 1.2, "all_electrons_eV": 11.05, "VASP_eV": {"C and Lu_3 at 400 eV": 13.31, "C and Lu at 400 eV": 13.46, "C_h_GW and Lu at 900 eV": 12.97}, "error_in_%": {"C and Lu_3 at 400 eV": 20.4, "C and Lu at 400 eV": 21.8, "C_h_GW and Lu at 900 eV": 17.3}}, {"distance_Å": 1.3, "all_electrons_eV": 5.023, "VASP_eV": {"C and Lu_3 at 400 eV": 6.872, "C and Lu at 400 eV": 6.439, "C_h_GW and Lu at 900 eV": 6.172}, "error_in_%": {"C and Lu_3 at 400 eV": 36.8, "C and Lu at 400 eV": 28.2, "C_h_GW and Lu at 900 eV": 22.9}}, {"distance_Å": 1.4, "all_electrons_eV": 1.27, "VASP_eV": {"C and Lu_3 at 400 eV": 2.601, "C and Lu at 400 eV": 2.15, "C_h_GW and Lu at 900 eV": 1.946}}, {"distance_Å": 1.5, "all_electrons_eV": -1.086, "VASP_eV": {"C and Lu_3 at 400 eV": -0.235, "C and Lu at 400 eV": -0.555, "C_h_GW and Lu at 900 eV": -0.69}}, {"distance_Å": 1.6, "all_electrons_eV": -2.547, "VASP_eV": {"C and Lu_3 at 400 eV": -2.063, "C and Lu at 400 eV": -2.242, "C_h_GW and Lu at 900 eV": -2.305}}, {"distance_Å": 1.8, "all_electrons_eV": -3.932, "VASP_eV": {"C and Lu_3 at 400 eV": -3.828, "C and Lu at 400 eV": -3.809, "C_h_GW and Lu at 900 eV": -3.82}}, {"distance_Å": 2.0, "all_electrons_eV": -4.274, "VASP_eV": {"C and Lu_3 at 400 eV": -4.265, "C and Lu at 400 eV": -4.208, "C_h_GW and Lu at 900 eV": -4.21}}]}, "notes_on_the_results": {"doubts": ["At 1.3 Å a coupled-cluster amplitude is over 0.25, so one determinant describes the pair poorly, and MP2 and CCSD(T) are less sure there."]}, "run_times": ["a free atom's levels in PySCF, in r²SCAN and then Hartree–Fock, to choose its frozen core, 2 runs (1 atoms): 2 to 18 s each on 16 vCPUs (AMD EPYC).", "all-electron runs of a free atom in PySCF: a search of its configurations in r²SCAN, and then LDA, PBE0, ωB97M-V, Hartree–Fock, MP2 and CCSD(T), 2 runs (1 atoms): 6 to 193 s each on 16 vCPUs (AMD EPYC).", "all-electron runs of the pair at each distance in PySCF: a search of its configurations in r²SCAN, and then LDA, PBE0, ωB97M-V, Hartree–Fock, MP2 and CCSD(T) (2 atoms): 2,967 s on 32 vCPUs (AMD EPYC).", "a search of the pair's configurations, in all-electron Hartree–Fock in PySCF (2 atoms): 2,009 s on 16 vCPUs (AMD EPYC).", "all-electron runs of a free atom in PySCF, from each high-spin filling of its s and d orbitals: r²SCAN, LDA, PBE0, ωB97M-V, Hartree–Fock, MP2 and CCSD(T) (1 atoms): 280 s on 16 vCPUs (AMD EPYC).", "all-electron r²SCAN single points without spin in PySCF, of the pair and its atoms (2 atoms): 156 s on 16 vCPUs (AMD EPYC)."]}